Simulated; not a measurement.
{"formula": "Mg4RuIrGe2", "space_group": "P-6m2", "property": "plasma frequency and Fermi velocity", "method": {"name": "r²SCAN", "program": "The DFT code and BoltzTraP2 26.3.1", "known_error": "In our tests on 28 metals, its plasma frequencies missed the measured ones by 13% in the median and were mostly too high, most of all in the magnets Fe and FeSn, at 1.7 and 2.6 times the measured."}, "notes": ["BoltzTraP2 interpolated the bands from 312 irreducible k-points. The sums over the Fermi surface are at 300 K, without spin–orbit coupling. The plasma frequency is Drude's, unscreened. All electrons are taken to have one mean free path λ, which isn't calculated. Correlations that make electrons heavier are left out."], "structure": {"cell": {"a": 4.255, "c": 8.87}, "sites": [["Mg", "2g", 0, 0, 0.3325], ["Mg", "2h", "1/3", "2/3", 0.1685], ["Ru", "1a", 0, 0, 0], ["Ir", "1d", "1/3", "2/3", 0.5], ["Ge", "1e", "2/3", "1/3", 0], ["Ge", "1f", "2/3", "1/3", 0.5]], "relaxed_in": "r²SCAN", "starting_structure": "a calculated one from the Open Quantum Materials Database"}, "values": {"plasma_frequency_eV": 4.98, "rms_fermi_velocity_1e5_m_per_s": 5.51, "resistivity_times_mean_free_path_1e-16_ohm_m2": 13.2, "lowest_plasma_frequency_eV": 2.36, "highest_plasma_frequency_eV": 5.87, "resistivity_times_mean_free_path_along_best_axis_1e-16_ohm_m2": 10.6, "resistivity_times_mean_free_path_along_worst_axis_1e-16_ohm_m2": 25.8}, "ground_state": {"method": "r²SCAN", "program": "dft", "energy_above_hull_meV_per_atom": 27, "magnetic_order": "none"}, "notes_on_the_results": {"notes": ["The plasma frequency is 5.87 eV in the ab plane and 2.36 along c, with a root mean square of 4.98. On their own k-mesh, these sums have 0.54 states per eV and atom at the Fermi level.", "The resistivity times λ is 10.6 × 10⁻¹⁶ Ω m² in the ab plane and 25.8 along c, with a harmonic mean of 13.2."]}, "run_times": {"this_property": ["r²SCAN single point with band energies, 2 runs (8 atoms, 405 k-points): 17 s (bands at 64 k-points) and 25 s (bands at 150 k-points) on 4 vCPUs (AMD EPYC).", "r²SCAN single point with band energies, 3 runs (8 atoms, 405 k-points): from 13 s (bands at 312 k-points) to 18 s (bands at 320 k-points) on 16 vCPUs (AMD EPYC), summing to 49 s.", "BoltzTraP2, band interpolation and Boltzmann transport, 3 runs (8 atoms): from 6 s (4 bands, 64 irreducible k-points) to 7 s (4 bands, 312 irreducible k-points) on 4 vCPUs (AMD EPYC), summing to 20 s.", "Together these used 17 vCPU-minutes."]}}